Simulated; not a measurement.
{"formula": "Ti8Ta", "space_group": "I4/mmm", "property": "orbital make-up of the electronic states", "method": {"name": "r²SCAN, with Löwdin's projections of the states", "program": "our DFT code", "known_error": "In our tests on 61 crystals, our DFT code and VASP agreed within 0.05 eV on a centre and 1 point on a share nine times in ten, but another choice of orbitals often changes a share by 10 to 60% of itself, and typically moves a centre by 0.1 eV, or by 0.3 for an early metal's d and 0.7 for a metal's p."}, "notes": ["Our DFT code projects the states on free atoms' orbitals, made orthogonal by Löwdin's method, and our own script averages over energy, so counts and shares are approximate.", "A shell's centre is the mean energy of the middle 80% of its filled states, over all its element's atoms, and its marks are the means around their 10% and 90% points. Its count includes its share of the bonds, so a formally empty shell has one too.", "Energies are from the Fermi level, and states are counted down to −17 eV. A shell may have gaps between its marks, so its centre is a mean and needn't be a level. Weight in a distant band can pull a mark far out, and the centre too.", "Densities of states are of both spins, and are converged to about 5%, except beside narrow peaks and in dips. Those at the Fermi level are averaged over about 0.1 eV, so beside a steep edge they take in its tail.", "The rest of the states lies in shells that aren't named, such as most elements' outer s, or in no orbital, as between the atoms. Most metals' empty p shells aren't projected on, so their neighbours' counts and shares take in part of that weight.", "These states are calculated without spin–orbit coupling, which would split Ta 5d."], "values": {"filled_shells": {"Ti 3d": {"electrons_per_atom": 2.9, "centre_eV": -1.25, "lower_mark_eV": -2.6, "upper_mark_eV": -0.2}, "Ta 5d": {"electrons_per_atom": 4.3, "centre_eV": -1.72, "lower_mark_eV": -2.9, "upper_mark_eV": -0.4}}, "states_at_the_fermi_level_per_eV_per_atom": 1.47, "mean_states_per_eV_per_atom_in_ranges_from_the_fermi_level": {"−1.5 to 0 eV": 1.31, "−0.3 to 0 eV": 1.53, "0 to 0.3 eV": 1.53, "0 to 1.5 eV": 1.52}, "shares_at_the_fermi_level_percent": {"Ti 3d": 79, "Ta 5d": 7, "the rest": 14}, "states_at_the_fermi_level_per_eV_per_atom_of_its_element": {"Ti 3d": 1.31, "Ta 5d": 0.87}}, "structure": {"cell": {"a": 8.748, "c": 4.103}, "sites": [["Ti", "8h", 0.3327, 0.3327, 0], ["Ti", "8i", 0.3343, 0, 0], ["Ta", "2a", 0, 0, 0]], "relaxed_in": "r²SCAN", "starting_structure": "a calculated one from the Alexandria database"}, "ground_state": {"method": "r²SCAN", "program": "our DFT code", "energy_above_hull_meV_per_atom": 101, "magnetic_order": "none"}, "notes_on_the_results": {"notes": ["Within 1.5 eV of the Fermi level the density of states, per eV and atom and averaged over about 0.1 eV, is highest (1.96) at +1.25 eV. Within 1.5 eV of the Fermi level it is lowest (1.00) at −1.40 eV."]}, "run_times": {"this_property": ["Our DFT code, r²SCAN single point with density of states (9 atoms, 10×10×10 k-mesh, 18×18×18 k-mesh for the density of states): 26 s on 16 vCPUs (AMD EPYC)."]}}